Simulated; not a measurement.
{"formula": "Ba2InSbO6", "space_group": "Fm-3m", "property": "point defect", "of": {"defect": "F on O's site"}, "method": {"name": "HSE06 supercell at one k-point, with the atoms held where r²SCAN left them after a search in PBEsol, and corrected for its size", "program": "VASP 6.6.1, with our DFT code for the band gap and the permittivities, and pydefect 0.10.1 for the correction", "known_error": "Twenty donors' levels were 0.13 eV from measured ones on average, but the eight deeper than 0.1 eV were 0.3 off and the worst 1.2."}, "notes": ["Charges from +1 to −1 were calculated, in a supercell of 60 atoms whose images lie 10.2 Å apart. There, at one mean-value k-point, away from Γ, VASP relaxed eight defect structures with PBEsol, and then, with r²SCAN, the best at each charge that the defect held. A relaxation stops, often at its first step in the second functional, once it is predicted to gain under 4 meV more in the first or 8 meV in the second, and that gain is counted. One that runs out of steps may have up to 50 meV left. The size correction (after Kumagai and Oba) uses a static permittivity of 18.2.", "Only the nearest neighbours are listed, so longer bonds may be left out.", "The remaining notes are on the crystal's structure and ground state.", "The gap of an oxide of Zn, Cd, In or tetravalent Sn in r²SCAN is often half the real one."], "caution": "Some of these results are doubtful; see the notes after them.", "values": {"host_band_gap_eV": 2.62, "stable_charges": [1, 0], "transition_levels": [{"charges": "+1/0", "above_valence_band_eV": 2.62, "below_conduction_band_eV": 0.0, "kind": "shallow donor"}]}, "structure": {"cell": {"a": 8.291}, "sites": [["Ba", "8c", 0.25, 0.25, 0.25], ["In", "4a", 0, 0, 0], ["Sb", "4b", 0.5, 0.5, 0.5], ["O", "24e", 0.26, 0, 0]], "relaxed_in": "r²SCAN", "starting_structure": "a calculated one from the Materials Cloud three-dimensional crystals database, as copied in the data set Massive Atomic Diversity"}, "ground_state": {"method": "r²SCAN", "program": "our DFT code", "energy_above_hull_meV_per_atom": 0, "magnetic_order": "none"}, "notes_on_the_results": {"notes": ["VASP then ran HSE06 on two of the defect's structures and on the perfect cell, with the atoms held. Those are the states that were stable in r²SCAN or might become so, and the hybrid hasn't tested any other charge. The valence-band top is the perfect cell's highest level, moved by r²SCAN's step from its k-point to the true top, and the gap of 2.6 eV is HSE06's by our DFT code. These values leave out spin–orbit coupling, which hardly changes the ground state's gap.", "As the Fermi level rises through the gap, the defect's charge goes from +1 to 0. (+1/0) is shallow: no deeper state of its electron was found, and a hydrogen-like model with a calculated band mass of 0.21 free-electron masses binds it by under 0.01 eV. No negative state was found to be stable in the gap.", "Counting from the valence-band top, the study from r²SCAN's energies, in the same gap, has (+1/0) shallow, under 0.01 eV from the conduction-band bottom by a hydrogen-like model.", "At a charge of +1, it has 1 Sb at 2.13 Å, 1 In at 2.22 Å and 4 Ba at 2.99 Å, where O had 1 Sb at 1.99 Å, 1 In at 2.16 Å and 4 Ba at 2.93 Å.", "In HSE06 some of the charge is in a band at a charge of 0, so that state is left out.", "At a charge of −1 the extra electrons spread widely from each of the search's usual starting structures that settled in PBEsol, whose conduction band lies too low. So three distorted starting structures were relaxed again at a k-point where that band lies 1.41 eV higher. None gave a settled structure with those electrons localised in the gap. A DX centre isn't ruled out.", "These further numbers aren't settled. A state at a charge of 0 isn't counted, since some of the charge is in a band. If it is counted, then by HSE06's own states, at +1 and 0, (+1/0) lies 0.81 eV inside the conduction band. The energy of so spread an electron depends on the cell. At its one k-point, the perfect crystal's lowest empty level lies 1.14 eV above the conduction-band bottom, and the electron gains up to 0.15 eV by exchange with itself.", "A shallow level's depth isn't the hybrid's own, since the model takes its mass and permittivity from the study in r²SCAN. HSE06 often makes so wide a gap too narrow, by a few tenths of an eV or, in the widest, by over 2 eV, so levels may lie further from one edge or both than is given, and one just inside the true gap may be missed."]}, "run_times": {"this_property": ["Our DFT code, HSE06 single point (10 atoms, 4×4×4 k-mesh): 19 s on 16 vCPUs (AMD EPYC).", "Our DFT code, r²SCAN single point with band energies (10 atoms, 5×5×5 k-mesh, bands at 4 k-points): 6 s on 4 vCPUs (AMD EPYC).", "Our DFT code, r²SCAN DFPT Γ-point phonons, permittivity and Born charges with their ground state (10 atoms, 5×5×5 k-mesh, further k-points of its own for the field's response): 25 s on 16 vCPUs (AMD EPYC).", "pydefect, finite-size charge corrections, 8 runs: 2 to 3 s each on 4 vCPUs (AMD EPYC), summing to 17 s.", "Its runs, timed or not, include those on the perfect crystal, and the semilocal search for the defect's structures."]}}